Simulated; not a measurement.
{"formula": "NaSi3BO8", "space_group": "P-1", "property": "relaxed structure and ground state", "method": {"name": "vdW-DF3-opt2", "program": "VASP 6.6.1", "in_general": "The crystal is relaxed with density functional theory in VASP, a plane-wave PAW code, using vdW-DF3-opt2, a nonlocal van der Waals functional, with spin. DFT starts from a learned potential's guess (PET-MAD or PET-OMat) where that lies near the starting structure, and from the starting structure too where the guess goes far. A few collinear magnetic orders are tried wherever a moment survives, and the relaxation keeps the starting symmetry unless such an order lowers it. All this is at 0 K, for perfectly ordered crystals, without zero-point energy, spin–orbit coupling or a Hubbard U. VASP gives the energies, forces and stresses, and our own optimiser moves the atoms and the cell, with the stress corrected for the finite cutoff."}, "values": {"volume_Å3_per_atom": 11.37, "density_g_per_cm3": 2.77, "formation_energy_eV_per_atom": -2.775, "band_gap_eV": 5.17, "least_direct_gap_eV": 5.28, "magnetic_order": "none"}, "structure": {"cell": {"a": 6.838, "b": 7.195, "c": 7.463, "alpha": 115.65, "beta": 100.64, "gamma": 106.88}, "sites": [["Na", "2i", 0.1313, 0.2635, 0.2468], ["Si", "2i", 0.2091, 0.8158, 0.1964], ["Si", "2i", 0.3196, 0.8005, 0.6003], ["Si", "2i", 0.3539, 0.5431, 0.8169], ["B", "2i", 0.2218, 0.1713, 0.8526], ["O", "2i", 0.0037, 0.1415, 0.8727], ["O", "2i", 0.2007, 0.705, 0.3475], ["O", "2i", 0.2131, 0.9398, 0.7535], ["O", "2i", 0.2334, 0.6483, 0.9797], ["O", "2i", 0.2715, 0.2735, 0.7266], ["O", "2i", 0.2748, 0.5651, 0.6056], ["O", "2i", 0.382, 0.3133, 0.0753], ["O", "2i", 0.4171, 0.0644, 0.3283]], "relaxed_in": "vdW-DF3-opt2", "starting_structure": "a measured one from the Crystallography Open Database", "before_relaxation": {"space_group": "P-1", "cell": {"a": 6.808, "b": 7.206, "c": 7.439, "alpha": 115.3, "beta": 100.71, "gamma": 106.94}, "sites": [["Na", "2i", 0.133, 0.2657, 0.2507], ["Si", "2i", 0.2097, 0.8155, 0.1962], ["Si", "2i", 0.3203, 0.8046, 0.601], ["Si", "2i", 0.3544, 0.5492, 0.8202], ["B", "2i", 0.2215, 0.1737, 0.8505], ["O", "2i", 0.0037, 0.144, 0.8714], ["O", "2i", 0.206, 0.7088, 0.3492], ["O", "2i", 0.2116, 0.9438, 0.746], ["O", "2i", 0.2336, 0.651, 0.9812], ["O", "2i", 0.2733, 0.2833, 0.7303], ["O", "2i", 0.2757, 0.5744, 0.6118], ["O", "2i", 0.3829, 0.309, 0.0718], ["O", "2i", 0.4171, 0.0601, 0.3241]]}}, "measured": ["Measured at an unlisted temperature: a = 6.808 Å, b = 7.206 Å, c = 7.439 Å, α = 115.30°, β = 100.71° and γ = 106.94° (Fleet, American Mineralogist 77, 76, 1992; COD 9001401). The relaxed volume is 0.3% larger. In the measured cell, the relaxed fractional coordinates put every atom within 0.08 Å of its measured place."], "notes_on_the_results": {"notes": ["Relaxed NaSi₃BO₈: space group P-1, 26 atoms in the primitive cell, 11.37 Å³ per atom, 2.77 g/cm³", "Neighbours: Na has 7 O (5 at 2.36 to 2.45 and 2 at 2.79 to 2.86 Å) [1 more O at 3.13 Å]. Si1, Si2 and Si3 have 4 O at 1.61 to 1.66 Å [SiO₄ tetrahedron, angles 103 to 115°]. B has 4 O (1 at 1.45, 1 at 1.48 and 2 at 1.49 Å). O1 has 1 B at 1.49 Å, 1 Si at 1.61 Å (B–O–Si 142°) and 2 Na at 2.42 and 2.45 Å. O2 and O8 have 2 Si at 1.63 to 1.64 Å (135 to 145° apart) and 1 Na at 2.79 to 2.86 Å. O3 and O7 have 1 B at 1.48 to 1.49 Å, 1 Si at 1.61 to 1.62 Å (B–O–Si 134 to 137°) and 1 Na at 2.36 to 2.38 Å. O4 has 2 Si at 1.62 and 1.63 Å (158° apart). O5 has 1 B at 1.45 Å and 1 Si at 1.62 Å (B–O–Si 124°). O6 has 2 Si at 1.65 and 1.66 Å (127° apart) and 1 Na at 2.37 Å. The shortest Na–B distance is 2.95 Å, Si–Si 2.97 Å, Na–Si 3.25 Å and Na–Na 3.56 Å.", "Formation energy: −2.775 eV per atom, from bcc Na (space group Im-3m), Si (space group Fd-3m), α-rhombohedral B (space group R-3m) and O₂ molecules.", "Magnetism: no moments survive from a start with parallel spins.", "Band gap (vdW-DF3-opt2): 5.17 eV, indirect, from the zone-boundary point k = (0.5, −0.5, 0) to Γ. The least direct gap is 5.28 eV, at Γ. Here k is in the reciprocal axes of the conventional cell."]}, "run_times": {"this_calculation": ["The learned potential PET-MAD, first guess at the structure, which DFT may not use (26 atoms): 19 s on 4 vCPUs (Intel Xeon).", "VASP, vdW-DF3-opt2 single point, 2 runs (26 atoms): 57 s (3×3×3 k-mesh, spin-polarised, light settings) and 2.6 min (80 k-points) on 32 vCPUs (AMD EPYC).", "The learned potential PET-OMat, finite-difference Hessian to precondition DFT's relaxation (26 atoms): 17 s on 4 vCPUs (AMD EPYC).", "VASP, vdW-DF3-opt2 relaxation (26 atoms, 3×3×3 k-mesh, 3 steps): 3.3 min on 32 vCPUs (AMD EPYC).", "VASP, vdW-DF3-opt2 single point with band energies (26 atoms, 36 k-points, bands at 184 k-points): 6.2 min on 32 vCPUs (AMD EPYC).", "Together these used 7.0 vCPU-hours."]}}